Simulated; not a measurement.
{"formula": "Tl3Pb2TaS6", "space_group": "C2/m", "property": "spin–orbit splittings at the band edges", "method": {"name": "r²SCAN with spin–orbit coupling", "program": "dft", "known_error": "In our tests on 11 semiconductors with no atom heavier than tellurium, r²SCAN's split-off energies were typically 5% under the measured ones (in Carrier and Wei, arXiv:cond-mat/0403409), while its gaps are usually too narrow, and its spin splittings have had only one test against measurement (Sakano et al., arXiv:1205.3005)."}, "notes": ["The bands, and so the gap, were made self-consistent with spin–orbit coupling, with no atom moved.", "The crystal has an inversion, which with time reversal keeps every level twofold, so no band's spins are split.", "Coordinates of k are in the reciprocal axes of the conventional cell.", "The remaining notes are on the crystal's structure and ground state.", "Without spin–orbit coupling, the gap in r²SCAN+rVV10 of a compound of Pb, Bi or Po can be far wider than the real one, as it is in PbTe and Bi₂Te₃.", "With spin–orbit coupling a gap in r²SCAN+rVV10 is usually too narrow, so it needn't be nearer the real one than the gap without."], "values": {"r²SCAN_gap_without_the_coupling_eV": 1.22, "r²SCAN_gap_with_the_coupling_eV": 1.04, "valence_top_at": "zone-boundary point k = (0, 0, 0.5)", "conduction_bottom_at": "zone-boundary point k = (0, 1, 0.5)", "valence_spin_splitting_meV": 0, "valence_spin_splitting_coefficient_α_eV_Å": 0, "conduction_spin_splitting_meV": 0, "conduction_spin_splitting_coefficient_α_eV_Å": 0}, "structure": {"cell": {"a": 7.106, "b": 12.082, "c": 7.463, "beta": 107.51}, "sites": [["Tl", "2a", 0, 0, 0], ["Tl", "4g", 0, 0.3274, 0], ["Pb", "4h", 0, 0.1661, 0.5], ["Ta", "2d", 0, 0.5, 0.5], ["S", "4i", 0.2858, 0, 0.7123], ["S", "8j", 0.2089, 0.3563, 0.6981]], "relaxed_in": "r²SCAN+rVV10", "starting_structure": "a calculated one from the Alexandria database"}, "ground_state": {"method": "r²SCAN+rVV10", "program": "dft", "energy_above_hull_meV_per_atom": 3, "magnetic_order": "none"}, "notes_on_the_results": {"notes": ["Without the coupling, the conduction edge at the zone-boundary point k = (0, 1, 0.5) has three levels within 343 meV. With it, the second pair of levels there lies 269 meV higher than the first, and the third 570 meV higher. The closest fit to one threefold level has a split-off energy of 367 meV, with the reverse of the coupling's sign in p orbitals. That doesn't count as a value, since levels so far apart may be unrelated, and fit by chance.", "Without the coupling, the valence edge isn't a threefold level that lies clear of the other bands, so it gets no split-off energy."]}, "run_times": {"this_property": ["r²SCAN single point, 2 runs (12 atoms): 6 s (30 k-points) and 10 s (135 k-points) on 4 vCPUs (AMD EPYC).", "r²SCAN single point with band energies, 2 runs (12 atoms, 30 k-points): 4 s (bands at 62 k-points) and 10 s (bands at 77 k-points) on 16 vCPUs.", "r²SCAN+SOC single point with band energies (12 atoms, 30 k-points, with a search for the band edges over many further k-points): 7 s on 16 vCPUs (AMD EPYC).", "Together these used 6.7 vCPU-minutes."]}}